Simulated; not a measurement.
{"formula": "GaTiV2O6", "space_group": "R3", "property": "orbital make-up of the electronic states", "method": {"name": "r²SCAN+U (U = 1.4 eV on Ti and 1 eV on V), with Löwdin's projections of the states", "program": "our DFT code", "known_error": "In our tests on eleven compounds of Cr to Ni, VASP's U, which acts on other orbitals than our DFT code's, gave the d states 1 to 9 points more of the valence edge, in one made the lowest empty state another band's, and moved the d states' centre up by up to 0.4 eV and the anion's p down by up to 0.6 in the five where those were compared, while another choice of orbitals often changes a share by 10 to 60% of itself."}, "notes": ["Our DFT code projects the states on free atoms' orbitals, made orthogonal by Löwdin's method, and our own script averages over energy, so counts and shares are approximate.", "A shell's centre is the mean energy of the middle 80% of its filled states, over all its element's atoms, and its marks are the means around their 10% and 90% points. Its count includes its share of the bonds, so a formally empty shell has one too.", "What a shell has below the lowest energy that is counted, as in the 2s bands of N, O and F, is left out, so its count can be short.", "Energies are from the valence-band top, and states are counted down to −12 eV, or −17 for Ga 4s. A shell may have gaps between its marks, so its centre is a mean and needn't be a level. Weight in a distant band can pull a mark far out, and the centre too.", "The U lowers the filled states of the shell that it acts on and raises the empty ones, so these figures depend on its size.", "The shares of the highest filled and the lowest empty state are means over any states that are degenerate with them. Those within 0.3 eV can differ, since a flatter band nearby can outweigh that state.", "The rest of the states lies in shells that aren't named, such as most elements' outer s, or in no orbital, as between the atoms. Most metals' empty p shells aren't projected on, so their neighbours' counts and shares take in part of that weight.", "The remaining notes are on the crystal's structure and ground state.", "In our tests on oxides, the gap in r²SCAN with a U missed measured ones by 0.5 eV on average, and was about as often too wide as too narrow.", "r²SCAN+U can choose the wrong magnetic order, or give one to a crystal that really has none."], "caution": "The crystal's structure or ground state is in some doubt; see the notes after the results.", "values": {"filled_shells": {"Ga 4s": {"electrons_per_atom": 0.5, "centre_eV": -8.4, "lower_mark_eV": -8.8, "upper_mark_eV": -4.3}, "Ga 4p": {"electrons_per_atom": 0.7, "centre_eV": -6.59, "lower_mark_eV": -7.4, "upper_mark_eV": -4.4}, "Ti 3d": {"electrons_per_atom": 2.0, "centre_eV": -5.36, "lower_mark_eV": -7.3, "upper_mark_eV": -1.2}, "V 3d": {"electrons_per_atom": 3.2, "centre_eV": -2.15, "lower_mark_eV": -6.4, "upper_mark_eV": -0.1}, "O 2p": {"electrons_per_atom": 5.0, "centre_eV": -5.14, "lower_mark_eV": -7.3, "upper_mark_eV": -3.5}}, "shares_within_0.3_eV_of_the_valence_band_top_percent": {"V 3d": 81, "O 2p": 11, "Ti 3d": 6, "the rest": 1}, "shares_within_0.3_eV_of_the_conduction_band_bottom_percent": {"V 3d": 72, "Ti 3d": 15, "O 2p": 10, "Ga 4s": 1, "the rest": 2}, "shares_of_the_highest_filled_state_percent": {"V 3d": 83, "O 2p": 10, "Ti 3d": 5, "the rest": 2}, "shares_of_the_lowest_empty_state_percent": {"V 3d": 73, "Ti 3d": 13, "O 2p": 8, "Ga 4s": 2, "the rest": 3}}, "structure": {"cell": {"a": 5.056, "c": 13.846}, "sites": [["Ga", "3a", 0, 0, 0], ["Ti", "3a", 0, 0, 0.4986], ["V", "3a", 0, 0, 0.2951], ["V", "3a", 0, 0, 0.7943], ["O", "9b", 0.0275, 0.6794, 0.5624], ["O", "9b", 0.0431, 0.3583, 0.0597]], "relaxed_in": "r²SCAN+U (U = 1.4 eV on Ti and 1 eV on V)", "starting_structure": "a calculated one from the Alexandria database"}, "ground_state": {"method": "r²SCAN+U", "program": "our DFT code", "energy_above_hull_meV_per_atom": 62, "magnetic_order": "antiferromagnetic"}, "notes_on_the_results": {"notes": ["The remaining notes are on the crystal's structure and ground state.", "The electrons with a U may settle in several states, and this is the lowest that a search found in this cell."]}, "run_times": {"this_property": ["Our DFT code, r²SCAN+U single point with density of states (20 atoms, 7×7×7 k-mesh, 13×13×13 k-mesh for the density of states, spin-polarised): 2.1 min on 16 vCPUs (AMD EPYC)."]}}